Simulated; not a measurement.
{"formula": "GeTe", "space_group": "R3m", "property": "a dopant's or impurity's charge states, levels and formation energy", "of": {"defect": "Sb on Ge's site"}, "series": ["Guests on Ge's site in GeTe (R3m)", "Sb on Ge's site in different crystals"], "results": {"r²SCAN+rVV10": {"method": {"name": "r²SCAN+rVV10 supercell at one k-point, searched from several starting structures in PBEsol, corrected for its size, and set against HSE06's band edges, with the energies of the states that are stable or nearly so from a larger supercell of 100 atoms at four k-points", "program": "VASP 6.6.1 for the supercells and the alignment of the band edges, and our DFT code for the host's permittivities, gap in HSE06 and competing phases, with our own scripts for the search, the relaxations and the size correction", "known_error": "As it's run here, 16 levels of single donors were 0.12 eV from measured ones on average, or 39% of their mean depth. It gave no value for 4 more, which may be the harder ones. For impurities of all sorts it missed our pass mark in Ge, since it lacked over a fifth of the levels and it often mistook the change from one guest to another: 29 levels were 24% of the gap off on average, and mostly too high. The tests of the method as it's run here weren't blind: the calculation, and our rules for which values count, were refined after results on those cases had been seen, though nothing was fitted to them. With earlier builds and no larger supercell, a blind test missed our pass mark on 20 donors, whose depths were 0.15 eV from measured ones on average (75% of the mean depth). Formation energies were checked only for 8 interstitial 3d metals in Si, and were 0.43 eV (16%) from measured ones on average, and mostly too low.", "formation_energies": "They are VASP's, all lowered by 0.02 eV, which is our DFT code's difference from it on single points at a charge of +1, each with its own elements. That is because VASP's PAW files here are lighter."}, "values": {"host_band_gap_in_HSE06_eV": 0.72, "stable_charges": [1, 0], "further_charges_may_be_stable": true, "transition_levels": [{"charges": "+1/0", "rests_on": "a hydrogen-like model with r²SCAN's band mass", "above_valence_band_eV": 0.72, "below_conduction_band_eV": 0.0, "kind": "shallow donor"}], "formation_energy_with_fermi_level_at_valence_band_top_eV": {"+1": 0.28, "0": 1.0}, "formation_energy_with_fermi_level_in_mid_gap_eV": 0.64, "growth_for_these_energies": {"favours_the_defect": "most", "chemical_potentials_from_elements_at_0_K_eV": {"Sb": -0.28, "Ge": 0.0}, "in_equilibrium_with": ["elemental Ge", "solid GeSbTe₃ (structure by analogy)"]}}, "bader_charges": {"method": "Bader's partition of r²SCAN+rVV10's density in our DFT code, on VASP's structures and spins, in units of e. They are usually much smaller than formal charges.", "by_the_cell's_charge": {"+1": {"guest": 0.53, "atom_that_it_replaces": 0.39, "nearest_neighbours": [{"element": "Te", "count": 6, "mean_charge": -0.36, "in_the_perfect_crystal": -0.39}]}}}, "second_code": {"method": "Our DFT code repeated the stable states in r²SCAN+rVV10 as single points on VASP's structures and spins, with its own PAW files and its own energies of the elements. It then searched each for a lower electronic state, with the spin free and the atoms held. The structures, the band edges, any change in a larger supercell and any hydrogen-like estimate are taken from the first calculation, so those aren't checked.", "formation_energy_from_the_elements_in_mid_gap": {"VASP_eV": 0.38, "dft_eV": 0.36, "difference_as_percent": -4.9}, "search_by_charge": {"+1": "It found no state more than 0.05 eV lower."}}}, "HSE06": {"method": {"name": "HSE06 supercell at one k-point, with the atoms relaxed from where r²SCAN+rVV10 left them after a search in PBEsol, and corrected for its size, with r²SCAN+rVV10's changes of energy in a larger supercell of 100 atoms at four k-points", "program": "Our DFT code, after the semilocal runs in VASP 6.6.1, with our own scripts for the search, the relaxations and the size correction", "known_error": "As it's run here, 19 levels of single donors were 0.10 eV from measured ones on average, or 32% of their mean depth. It gave no value for 1 more, which may be the harder ones. For impurities of all sorts it missed our pass mark in Ge, since it lacked over a fifth of the levels and it often mistook the change from one guest to another: 30 levels were 24% of the gap off on average, and mostly too high. The tests of the method as it's run here weren't blind: the calculation, and our rules for which values count, were refined after results on those cases had been seen, though nothing was fitted to them. With an earlier build of VASP, no larger supercell and the atoms held, a blind test missed our pass mark on 20 donors, whose depths were 0.13 eV from measured ones on average (59% of the mean depth)."}, "values": {"host_band_gap_eV": 0.72, "stable_charges": [1, 0], "further_charges_may_be_stable": true, "transition_levels": [{"charges": "+1/0", "rests_on": "a hydrogen-like model with r²SCAN's band mass", "above_valence_band_eV": 0.72, "below_conduction_band_eV": 0.0, "kind": "shallow donor"}]}}, "DD-RSH-CAM": {"method": {"name": "DD-RSH-CAM supercell at one k-point, with the atoms relaxed from where r²SCAN+rVV10 left them after a search in PBEsol, and corrected for its size, with r²SCAN+rVV10's changes of energy in a larger supercell of 100 atoms at four k-points", "program": "Our DFT code, after the semilocal runs in VASP 6.6.1, with our own scripts for the search, the relaxations and the size correction", "known_error": "As it's run here, 20 levels of single donors were 0.15 eV from measured ones on average, or 50% of their mean depth, and mostly too deep. For impurities of all sorts it missed our pass mark in Ge, since it lacked over a fifth of the levels and it often mistook the change from one guest to another: 30 levels were 23% of the gap off on average, and mostly too high. The tests of the method as it's run here weren't blind: the calculation, and our rules for which values count, were refined after results on those cases had been seen, though nothing was fitted to them. With an earlier build of VASP, no larger supercell and the atoms held, a blind test missed our pass mark on 17 donors, whose depths were 0.19 eV from measured ones on average (79% of the mean depth)."}, "values": {"host_band_gap_eV": 0.54, "stable_charges": [1, 0], "further_charges_may_be_stable": true, "transition_levels": [{"charges": "+1/0", "rests_on": "a hydrogen-like model with r²SCAN's band mass", "above_valence_band_eV": 0.54, "below_conduction_band_eV": 0.0, "kind": "shallow donor"}]}}}, "agreement": "The functionals r²SCAN+rVV10, HSE06 and DD-RSH-CAM agree that this defect can turn positive (a donor level), and that it is stable at a charge of +1 and 0. A level counts here however deep it is, and needn't dope the crystal. Further charges may be stable in each. The one level that can be compared is (+1/0): r²SCAN+rVV10, HSE06 and DD-RSH-CAM make it shallow by the same hydrogen-like model, and differ by under 1% of the gap. These results aren't independent: the hybrids start from r²SCAN+rVV10's structures and spins, or from each other's, and try no other charge, and r²SCAN+rVV10 takes HSE06's band edges.", "formation_energy_from_the_elements_in_mid_gap": {"about": "The guest comes from its element at 0 K, and any atom that it replaces returns to its own, so no compound limits their chemical potentials. The Fermi level is in the middle of HSE06's gap, and each method has its own lowest charge there. The elements have r²SCAN's structures and magnetic orders in each method, but for weak moments and moves worth under 0.05 eV, and any change that r²SCAN found in a larger supercell is added in each. Unless it's noted otherwise, the r²SCAN and rev-vdW-DF2 values are VASP's, shifted by our DFT code's difference from it on single points in r²SCAN. The HSE06 value comes from the same code and supercells as its levels, with no dispersion forces. The rev-vdW-DF2 value comes from single points in VASP on r²SCAN's structures and spins, at each charge within 0.5 eV of the lowest in r²SCAN. HSE06's and rev-vdW-DF2's formation energies haven't been checked against measurements.", "r²SCAN+rVV10": {"program": "VASP, shifted towards our DFT code", "charge": 1, "energy_eV": 0.36}, "HSE06": {"program": "our DFT code", "charge": 1, "energy_eV": 0.44, "by_charge_with_fermi_level_at_valence_band_top_eV": {"+1": 0.08}}, "rev-vdW-DF2": {"program": "VASP, shifted towards our DFT code", "charge": 1, "energy_eV": 0.56}, "agreement": {"on_the_sign": "they agree", "spread_eV": 0.2, "spread_as_percent_of_the_mean_size": 44}}, "explaining_quantities": {"about": "These are for the first supercell, and the charges that came out stable, except those whose energy is only an estimate. Each functional relaxes from the last one's structure, and stops once it's predicted to gain under 8 meV more (16 in r²SCAN, after its first step), so distances may be a few hundredths of an Å off its own minimum, or still the last one's. One k-point can split bonds that should be equal, by as much as 6% for a soft centre in a narrow gap, and so a splitting of that size doesn't show a real distortion. A guest's move off its site may be false too. Orbitals are Kohn–Sham ones at the supercell's one k-point, which misses the band edges, and count from that functional's own valence-band top with no correction for the cell's charge, so they aren't transition levels. The nearest atoms needn't all be bonded.", "host_band_edges_on_r²SCAN+rVV10's_structure_with_the_mean_potentials_aligned": {"r²SCAN+rVV10": {"valence_band_top_eV": 0.0, "conduction_band_bottom_eV": 0.52}, "HSE06": {"valence_band_top_eV": -0.11, "conduction_band_bottom_eV": 0.61}}, "host_static_permittivity_in_r²SCAN_principal_values": [39.2, 105.8, 105.8], "r²SCAN+rVV10": {"moments_and_shares": "within VASP's atomic spheres", "nearest_atoms_of_the_replaced_atom_Å": {"Te": [2.8, 2.86, 2.86, 3.17, 3.18, 3.23]}, "by_charge": {"+1": {"no_atom_moved_in_this_functional": true, "nearest_atoms_Å": {"Te": [2.89, 2.96, 2.97, 3.22, 3.22, 3.24]}, "guest_off_its_site_Å": 0.03, "largest_move_of_a_host_atom_Å": 0.1, "the_cell's_moment_μB": 0, "highest_filled_orbital": {"eV": -0.43, "percent_on_the_guest": 1}, "lowest_empty_orbital": {"eV": 0.75, "percent_on_the_guest": 14}}}}, "HSE06": {"moments_and_shares": "Hirshfeld's and Voronoi's, in our DFT code", "nearest_atoms_of_the_replaced_atom_Å": {"Te": [2.8, 2.86, 2.86, 3.18, 3.18, 3.23]}, "by_charge": {"+1": {"nearest_atoms_Å": {"Te": [2.87, 2.94, 2.95, 3.22, 3.22, 3.24]}, "guest_off_its_site_Å": 0.01, "largest_move_of_a_host_atom_Å": 0.09, "the_cell's_moment_μB": 0, "highest_filled_orbital": {"eV": -0.5, "percent_on_the_guest": 2}, "lowest_empty_orbital": {"eV": 1.01, "percent_on_the_guest": 10}}}}, "DD-RSH-CAM": {"moments_and_shares": "Hirshfeld's and Voronoi's, in our DFT code", "nearest_atoms_of_the_replaced_atom_Å": {"Te": [2.81, 2.87, 2.87, 3.17, 3.17, 3.22]}, "by_charge": {"+1": {"no_atom_moved_in_this_functional": true, "nearest_atoms_Å": {"Te": [2.9, 2.97, 2.97, 3.21, 3.22, 3.23]}, "guest_off_its_site_Å": 0.03, "largest_move_of_a_host_atom_Å": 0.1, "the_cell's_moment_μB": 0, "highest_filled_orbital": {"eV": -0.48, "percent_on_the_guest": 2}, "lowest_empty_orbital": {"eV": 0.77, "percent_on_the_guest": 13}}}}}, "structure": {"host": {"relaxed_in": "r²SCAN+rVV10", "relaxed_by": "our DFT code", "cell": {"a": 4.171, "c": 10.808}, "sites": [["Ge", "3a", 0, 0, 0], ["Te", "3a", 0, 0, 0.4678]], "starting_structure": "a calculated one from the Materials Project"}, "defect_in_r²SCAN+rVV10": {"supercell_vectors_Å": [[0.0, 0.0, -10.808], [10.428, 6.021, -3.603], [0.0, -12.042, -3.603]], "the_16_nearest_atoms_from_the_guest_by_charge_Å": {"+1": [["Te", -2.11, -1.22, 1.56], ["Te", 0.04, 2.5, 1.58], ["Te", 2.19, -1.23, 1.58], ["Te", -2.09, 1.24, -2.12], ["Te", 0.03, -2.43, -2.12], ["Te", 2.14, 1.23, -2.09], ["Ge", -2.1, 3.61, 0.02], ["Ge", 2.1, 3.62, 0.01], ["Ge", 4.19, 0.0, 0.01], ["Ge", 2.08, -3.63, 0.01], ["Ge", -4.2, 0.0, 0.01], ["Ge", -2.1, -3.64, 0.01], ["Ge", 2.07, -1.2, -3.6], ["Ge", -0.01, 2.41, -3.6], ["Ge", -2.11, -1.21, -3.6], ["Ge", -2.08, 1.21, 3.64]]}}}, "notes": {"on all the methods": ["Charges from +3 to −1 were calculated, in a supercell of 50 atoms whose images lie 10.8 Å apart. There, at one mean-value k-point, away from Γ, VASP relaxed 40 defect structures with PBEsol, and then, with r²SCAN+rVV10, the best at each charge that the defect held. A relaxation stops, often at its first step in the second functional, once it is predicted to gain under 4 meV more in the first or 8 meV in the second (16 after its first step), and that gain is counted. One that runs out of steps may have up to 50 meV left. The size correction (after Kumagai and Oba) uses a static permittivity of 39 to 106 by axis. Of the structures in PBEsol, 12 began from random distortions, at charges of +1, 0 and −1. Where PBEsol left other forms near the best there, the lowest few were relaxed in r²SCAN+rVV10 too. That stage found no clearly lower state that is counted.", "At a charge of −1 the extra electrons spread widely from each of the search's usual starting structures that settled in PBEsol, whose conduction band lies too low. So four distorted starting structures were relaxed again at a k-point where that band lies 0.08 eV higher. The lowest structure that kept those electrons localised gave no such state back at the usual k-point, with its atoms held. A DX centre isn't ruled out.", "Only the nearest neighbours are listed, so longer bonds may be left out.", "Every value leaves out spin–orbit coupling, which in r²SCAN+rVV10 narrows the host's gap by 0.10 eV (20%).", "The host was relaxed with its symmetry kept. On a coarser k-mesh that both codes took, VASP's gap with the supercell's PAW files differs from our DFT code's in HSE06 by −0.020 eV (−2.7%), and in DD-RSH-CAM by +0.030 eV (+5.5%).", "DD-RSH-CAM's share of exact exchange comes from the electronic permittivity in r²SCAN, and wasn't made self-consistent. Fitted to the screening in the random-phase approximation on r²SCAN's bands, its inverse range is 1.21 Å⁻¹.", "The search can still miss a lower structure. In 91 settled defects of a random sample, twelve further random starting structures at each charge that they held lowered the least energy at some Fermi level by over 0.1 eV in 11, in r²SCAN's first supercell. The median of those falls was 0.4 eV (17% of the gap), and the largest 1.9 eV. Counting unstable charges too, 27 of 424 states fell by over 0.1 eV. This record's values include no such further random structures.", "To scale any error here, 0.1 eV is 14% of this crystal's gap in HSE06. The tests and other runs of ours that the methods' notes cite mostly used earlier builds of the programs."], "on r²SCAN+rVV10": ["Aligned by the mean electrostatic potential, HSE06's valence-band top lies 0.11 eV below r²SCAN+rVV10's, and its conduction-band bottom 0.09 eV above r²SCAN+rVV10's, whose gap is 0.52 eV with the supercell's settings. Unless it is said below, a deep level stays put while those edges move, so its depth changes by that edge's shift.", "With r²SCAN+rVV10, VASP also relaxed the states that are stable or nearly so in a larger supercell, of 100 atoms whose images lie 14.0 Å apart, and corrected them likewise. That changed their energies by +0.03 eV at +1, +0.11 eV at 0 and +0.18 eV at −1. In that cell they and the perfect crystal were last relaxed with four k-points in place of one, which by itself changed their energies by up to 0.01 eV, except that a state with a trapped or a widely spread carrier kept one, and takes that change from a state without it. One k-point had distorted the perfect crystal there, by 0.06 Å (root mean square), which the four undid. The first supercell keeps such a distortion, of 0.04 Å in r²SCAN+rVV10, so its structures are less sure. The results include those changes, while the structures are the first cell's. Any other charge takes the change of the nearest one that was repeated. Counting from the valence-band top, the first cell alone gave (+1/0) at 0.71 eV.", "The level (+1/0) is shallow: no deeper state of its electron was found by a search that began in PBEsol, and a hydrogen-like model with a calculated band mass of 0.19 free-electron masses binds it by under 0.01 eV.", "At a charge of +1, it has 6 Te at 2.89 to 3.24 Å, where Ge had 6 Te at 2.81 to 3.23 Å.", "With the Fermi level at the valence-band top, the formation energy is 1.89 eV at a charge of −1. By these runs that charge is never stable, and in a larger cell the defect may not keep it.", "The chemical potentials rest on energies at 0 K in r²SCAN+rVV10, by our DFT code, of the elements, the host and any competing phases, each relaxed within its symmetry and searched for lower magnetic states in small cells. Those phases were picked from lists of known and predicted crystals by earlier calculations and learned potentials' estimates, so one may have been missed. Unmeasured cells that seem to be only the host with a little of the guest weren't counted.", "The potentials depend on a compound of which our lists have no measured structure. If it isn't really so stable, the defect would usually cost less."], "on HSE06": ["Our DFT code then relaxed the perfect cell and three of the defect's structures in HSE06, on the same lattice but without dispersion forces. The perfect cell's atoms moved by up to 0.01 Å, which gained 0.01 eV, and the defect's structures were given the same moves beforehand. The valence-band top and the gap of 0.72 eV are HSE06's by our DFT code for the crystal's own cell, whose atoms were relaxed likewise, but on a k-mesh and with its symmetry kept. That hardly changed the gap.", "At each structure's end our DFT code searched for a lower electronic state, with the net spin free. The atoms were held in that search, so it can miss a state that is lower only once they have moved. For the states that count it found none more than 0.03 eV lower.", "With r²SCAN+rVV10, VASP also relaxed the states that are stable or nearly so in a larger supercell, of 100 atoms whose images lie 14.0 Å apart, and corrected them likewise. That changed their energies by +0.03 eV at +1, +0.11 eV at 0 and +0.18 eV at −1. In that cell they and the perfect crystal were last relaxed with four k-points in place of one, which by itself changed their energies by up to 0.01 eV, except that a state with a trapped or a widely spread carrier kept one, and takes that change from a state without it. One k-point had distorted the perfect crystal there, by 0.06 Å (root mean square), which the four undid. The first supercell keeps such a distortion, of 0.04 Å in r²SCAN+rVV10, so its structures are less sure. HSE06 wasn't run in that cell, and its energies at those charges are given the same changes. Any other charge takes the change of the nearest one that was repeated.", "As the Fermi level rises through the gap, the defect's charge goes from +1 to 0. (+1/0) is shallow: no deeper state of its electron was found, and a hydrogen-like model with a calculated band mass of 0.19 free-electron masses binds it by under 0.01 eV. No negative state was found to be stable in the gap (though the crossing (+1/−1) lies only 0.02 eV inside the conduction band).", "Counting from the valence-band top, the study from r²SCAN+rVV10's energies, in the same gap, has (+1/0) shallow, under 0.01 eV from the conduction-band bottom by a hydrogen-like model.", "At a charge of +1, it has 6 Te at 2.87 to 3.24 Å, where Ge had 6 Te at 2.81 to 3.24 Å.", "The defect's own relaxation in HSE06 gained 0.00 eV at +1, 0.01 eV at 0 and 0.03 eV at −1.", "A shallow level's depth isn't the hybrid's own, since the model takes the mass and permittivity that the study in r²SCAN used."], "on DD-RSH-CAM": ["Our DFT code then relaxed the perfect cell and three of the defect's structures in DD-RSH-CAM, on the same lattice but without dispersion forces. The perfect cell's atoms moved by up to 0.01 Å, which gained 0.01 eV, and the defect's structures were given the same moves beforehand. The valence-band top and the gap of 0.54 eV are DD-RSH-CAM's by our DFT code for the crystal's own cell, whose atoms were relaxed likewise, but on a k-mesh and with its symmetry kept. That narrowed the gap by 0.01 eV. DD-RSH-CAM's share of exact exchange falls from 100% at short range to 3% at long range, which is the inverse of the crystal's electronic permittivity, and is half way between at 0.4 Å.", "At each structure's end our DFT code searched for a lower electronic state, with the net spin free. The atoms were held in that search, so it can miss a state that is lower only once they have moved. For the states that count it found none more than 0.03 eV lower.", "With r²SCAN+rVV10, VASP also relaxed the states that are stable or nearly so in a larger supercell, of 100 atoms whose images lie 14.0 Å apart, and corrected them likewise. That changed their energies by +0.03 eV at +1, +0.11 eV at 0 and +0.18 eV at −1. In that cell they and the perfect crystal were last relaxed with four k-points in place of one, which by itself changed their energies by up to 0.01 eV, except that a state with a trapped or a widely spread carrier kept one, and takes that change from a state without it. One k-point had distorted the perfect crystal there, by 0.06 Å (root mean square), which the four undid. The first supercell keeps such a distortion, of 0.04 Å in r²SCAN+rVV10, so its structures are less sure. DD-RSH-CAM wasn't run in that cell, and its energies at those charges are given the same changes. Any other charge takes the change of the nearest one that was repeated.", "As the Fermi level rises through the gap, the defect's charge goes from +1 to 0. (+1/0) is shallow: no deeper state of its electron was found, and a hydrogen-like model with a calculated band mass of 0.19 free-electron masses binds it by under 0.01 eV. No negative state was found to be stable in the gap (though the crossing (+1/−1) lies only 0.05 eV inside the conduction band).", "Counting from the valence-band top, the study from r²SCAN+rVV10's energies, in HSE06's gap of 0.7 eV, has (+1/0) shallow, under 0.01 eV from the conduction-band bottom by a hydrogen-like model.", "At a charge of +1, it has 6 Te at 2.90 to 3.23 Å, where Ge had 6 Te at 2.82 to 3.22 Å.", "The defect's own relaxation in DD-RSH-CAM gained 0.00 eV at +1, 0.00 eV at 0 and 0.01 eV at −1.", "A shallow level's depth isn't the hybrid's own, since the model takes the mass and permittivity that the study in r²SCAN used."]}, "run_times": ["HSE06 single point, with a search for lower states, in our DFT code (50 atoms): 167 s on 8 vCPUs (AMD EPYC).", "HSE06 relaxation, with a search for lower states, in our DFT code, 4 runs (50 atoms): 144 to 272 s each on 8 vCPUs (AMD EPYC).", "HSE06 band edges of the host in our DFT code (2 atoms): 6 s on 16 vCPUs (AMD EPYC).", "HSE06 relaxation of the host's own cell in our DFT code (2 atoms): 12 s on 8 vCPUs (AMD EPYC).", "HSE06 band edges of the host in our DFT code (2 atoms): 37 s on 8 vCPUs (Intel Xeon).", "DD-RSH-CAM single point, with a search for lower states, in our DFT code (50 atoms): 220 s on 8 vCPUs (AMD EPYC).", "DD-RSH-CAM relaxation, with a search for lower states, in our DFT code, 4 runs (50 atoms): 124 to 392 s each on 8 vCPUs (AMD EPYC).", "DD-RSH-CAM band edges of the host in our DFT code (2 atoms): 9 s on 16 vCPUs (AMD EPYC).", "DD-RSH-CAM relaxation of the host's own cell in our DFT code (2 atoms): 9 s on 8 vCPUs (AMD EPYC).", "DD-RSH-CAM band edges of the host in our DFT code (2 atoms): 42 s on 8 vCPUs (Intel Xeon).", "HSE06 single point of a reference in our DFT code, 2 runs (2 atoms): 16 to 18 s each on 8 vCPUs (AMD EPYC).", "r²SCAN+rVV10 single point, with a search for lower states, in our DFT code, 2 runs (50 atoms): 59 to 101 s each on 8 vCPUs (Intel Xeon).", "r²SCAN+rVV10 single point of a reference in our DFT code, 2 runs (2 atoms): 5 s each on 8 vCPUs (Intel Xeon)."]}